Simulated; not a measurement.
{"formula": "LaPd7Zn5", "space_group": "Imm2", "property": "Bader charges", "method": {"name": "r²SCAN, with Bader's analysis of the density", "program": "our DFT code", "known_error": "In our tests on over 100 crystals, our DFT code's and VASP's mean charges of an element differed by 0.01 e in the median, and by about 0.3 e at most, in perchlorates, where our DFT code's match a calculation with all the electrons."}, "notes": ["Sites are numbered by element in the order of the structure's list, and are given only where an element's atoms differ by 0.05 e or more.", "A Bader charge is not an oxidation state: in a salt it's usually smaller, and in an alloy it also counts how the atoms share the space.", "Our own script averages the atoms' charges, and gives any maximum of the density on a bond between two like atoms of a non-metal or metalloid to those atoms.", "Electrons between the atoms, as in an electride, count as an atom's unless the density has a maximum there."], "structure": {"cell": {"a": 5.265, "b": 8.841, "c": 8.784}, "sites": [["La", "2a", 0, 0, 0], ["Pd", "2a", 0, 0, 0.3384], ["Pd", "2a", 0, 0, 0.6518], ["Pd", "2b", 0, 0.5, 0.7201], ["Pd", "4d", 0, 0.2867, 0.4866], ["Pd", "4d", 0, 0.3437, 0.9973], ["Zn", "2b", 0, 0.5, 0.2613], ["Zn", "8e", 0.2466, 0.2513, 0.7423]], "relaxed_in": "r²SCAN", "starting_structure": "a calculated one from the Alexandria database"}, "values": {"mean_charges_e": {"La": 1.61, "Pd": -0.44, "Zn": 0.29}, "charges_of_unlike_sites_e": {"Pd1": -0.33, "Pd2": -0.45, "Pd3": -0.47, "Pd4": -0.52, "Pd5": -0.39, "Zn1": 0.22, "Zn2": 0.31}, "mean_basin_volumes_Å3": {"La": 19.7, "Pd": 17.7, "Zn": 12.1}}, "ground_state": {"method": "r²SCAN", "program": "our DFT code", "energy_above_hull_meV_per_atom": 80, "magnetic_order": "none"}, "run_times": {"this_property": ["Our DFT code, r²SCAN single point with Bader charges (13 atoms, 500 k-points): 40 s on 16 vCPUs (Intel Xeon)."]}}